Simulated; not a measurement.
{"film": "hydrogenated amorphous silicon carbide (SiC:H) with 42% H", "guest": "Os", "method": "Plane-wave PAW DFT in our DFT code, at Γ, in fixed periodic cells with one added atom of the guest. Many starts were proposed by a learned potential, and r²SCAN found every structure here, with a cutoff of 330 eV, coarse grids and a held total spin. Energies are single points at those structures, with a free spin and the program's search for lower electronic states, in r²SCAN, r²SCAN+rVV10 and PBEsol at 570 eV, and in HSE06 and DD-PBE0 at 510 eV. (The cutoffs are smooth, and the program's warnings quote their upper ends, 10% higher.) Another method may prefer another site, spin or path than r²SCAN's. DD-PBE0 is PBE0 with 1/ε∞ of exact exchange, here 0.24. A full shell with a wide gap was tested for a magnetic state only in r²SCAN. There is no spin–orbit coupling, and no thermal or zero-point term. A cell's highest filled and lowest empty Kohn–Sham levels are given where they lie at the guest, shifted for its images, which can put them outside the gap.", "cells": "The film is modelled by 5 periodic cells, with no surface, which were chosen from 12 for a low energy and a wide gap. Each was built from chosen groups, with no dangling bond, by Wooten, Winer and Weaire's bond switching on our own rough springs, at a chosen 1.95 g/cm³, so its chemistry is assumed, and a deposited film has more defects. The learned potential PET-MAD-S 1.6 then relaxed each, with or without a brief anneal, and kept whichever of 70 or more local disturbances lowered it, and r²SCAN+rVV10 relaxed it to zero stress. This record uses 3 of them.", "check_against_measurements": "We found no measured energy of solution or charge level to check these against. Ten ions' bonds in silica, two silicate glasses and As₂Se₃ were a mean of 3.7% from those in X-ray absorption, and mostly too long, which missed our mark of 3%. The measured ions have compensating charges nearby, which these lack, and six are in a glass of another composition.", "known_errors": "Cells scatter by a median 0.14 eV, and in 10 trials another seed's first search moved the stablest energy by a mean of 0.15 eV (each about 6% of a typical one), and at worst by 0.65 eV. In cells four times as large, 9 energies at charge +1 moved by a mean of 0.02 eV (about 1%), 16 at +2 by 0.10 eV (2%), and 10 at higher charges by 0.25 eV (5%), and at worst by 0.53 eV. About a tenth of charged sites have a potential that is centred away from the guest, and can be further off. VASP's r²SCAN, at the same structures, differed from 21 energies of solution by a mean of 0.04 eV (1.5%). A search twice as hard found a site over 0.1 eV lower for 16 of 81 charges, and ended that much higher for 3. Real films have rarer and deeper sites, and other defects, than a few small cells do, and their density may differ.", "film_alone": {"atoms_in_a_cell": {"Si": 40, "C": 44, "H": 60}, "density_g_per_cm3": 1.98, "r²SCAN_permittivity_at_Γ_as_a_median_of_three_cells": {"static": 5.76, "optical": 4.25}, "gap_at_Γ_eV": {"r²SCAN": 3.09, "r²SCAN+rVV10": 3.06, "PBEsol": 2.67, "HSE06": 3.7, "DD-PBE0": 4.37}}, "definitions": "An energy of solution is that of moving one atom from its own crystal (hcp Os, relaxed in each semilocal method on a dense mesh), or from the vacuum, to the lowest site found in a cell. Any electrons go to or from the middle of that method's gap. A real contact sets another Fermi level, and each eV higher adds the charge × 1 eV, so a negative energy needn't mean that the metal dissolves. A charge is the whole cell's, and needn't be the guest's oxidation state. Its images are corrected by Kumagai and Oba's scheme. Charges from −1 to +3 were tried. A learned potential relaxed over 100 starts in a cell, in its voids and its bonds, and at each charge r²SCAN relaxed the lowest few and some others. The guest replaces no atom, so a slow reaction with the film could end lower. A charge has values only if r²SCAN leaves no loose electron, hole or spin in the film in at least half of the cells, though the film's own bonds may take up or give a pair of electrons. A level under 0 or over the gap lies in a band. Two of the film's atoms count as bonded up to 0.33 Å over their covalent radii's sum, unless both are Si, Ge, B or P and they share two or more N, O or C neighbours. A bond is listed as broken or made only if their distance also changes by over 0.5 Å, and a metal's contacts with metals, Si or Ge aren't listed.", "stablest_charge_at_mid-gap": {"r²SCAN": "0", "r²SCAN+rVV10": "0", "PBEsol": "0", "HSE06": "0", "DD-PBE0": "0"}, "its_mean_energy_of_solution_eV": {"from_its_crystal": {"r²SCAN": 1.5, "r²SCAN+rVV10": 1.53, "PBEsol": 1.47}, "from_the_free_atom": {"r²SCAN": -6.59, "r²SCAN+rVV10": -7.03, "PBEsol": -8.0, "HSE06": -5.99, "DD-PBE0": -6.0}}, "references'_moments_μB": {"the_free_atom": 4.0}, "mean_charge_levels_over_the_valence_edge_eV": {"r²SCAN": {"+2/0": -0.14, "0/−1": 2.15}, "r²SCAN+rVV10": {"+2/0": -0.15, "0/−1": 2.13}, "PBEsol": {"+2/0": -0.12, "0/−1": 2.0}, "HSE06": {"+2/0": 0.31, "0/−1": 2.59}, "DD-PBE0": {"+2/0": 0.63, "0/−1": 2.92}}, "methods_agree_on": {"the_stablest_charge": true, "the_sign_from_its_crystal": true, "the_sign_from_the_free_atom": true}, "by_charge": {"−1": {"mean_from_its_crystal_eV": {"r²SCAN": 2.1, "r²SCAN+rVV10": 2.13, "PBEsol": 2.13}, "mean_from_the_free_atom_eV": {"r²SCAN": -5.99, "r²SCAN+rVV10": -6.43, "PBEsol": -7.33, "HSE06": -5.25, "DD-PBE0": -5.26}, "r²SCAN_lowest_sites": {"cell 1": {"from_its_crystal_eV": 2.47, "charge_correction_in_that_eV": 0.32, "film's_bonds_changed": {"broken": {"Si–H": 2}}, "neighbours_Å": "H 1.60, H 1.69, H 2.08, Si 2.29, Si 2.31, Si 2.34, C 2.39", "cell's_moment_μB": 1.0, "guest's_Hirshfeld_moment_μB": 0.21, "highest_filled_level": {"over_the_film's_valence_edge_eV": 2.33, "share_on_the_guest": 0.16}, "lowest_empty_level": {"over_the_film's_valence_edge_eV": 3.19, "share_on_the_guest": 0.18}, "atoms_within_3.6_Å_of_the_guest_xyz": "H 1.47 -0.45 0.45; H -0.23 -0.03 1.68; H -0.15 -2.05 0.33; Si 0.52 2.23 -0.05; Si 0.93 -0.83 -1.94; Si -0.88 1.21 -1.80; C -2.20 0.80 -0.48; H -2.06 1.26 0.50; H 2.76 0.26 1.10; Si -2.95 -0.92 -0.34; C -0.50 -3.10 0.43; H -1.23 2.54 1.69; C -0.28 3.07 1.58; C -0.31 3.00 -1.73"}, "cell 2": {"from_its_crystal_eV": 1.63, "charge_correction_in_that_eV": 0.31, "film's_bonds_changed": {"broken": {"Si–C": 2, "Si–Si": 1, "Si–H": 1, "C–H": 1}, "made": {"Si–C": 2}}, "neighbours_Å": "H 1.63, H 1.65, C 2.19, Si 2.31, Si 2.39, Si 2.46", "cell's_moment_μB": 1.0, "guest's_Hirshfeld_moment_μB": 0.44, "highest_filled_level": {"over_the_film's_valence_edge_eV": 1.62, "share_on_the_guest": 0.28}, "lowest_empty_level": {"over_the_film's_valence_edge_eV": 2.51, "share_on_the_guest": 0.33}, "atoms_within_3.6_Å_of_the_guest_xyz": "H 0.23 0.34 -1.58; H 0.63 -1.42 -0.56; C -0.18 -1.14 1.86; Si -1.41 -1.07 -1.48; Si -2.18 0.57 0.80; H 2.40 -0.36 -0.09; Si -0.52 2.40 0.07; H 2.25 1.29 0.51; Si -0.13 0.52 2.68; C -1.26 1.84 1.84; C 2.89 0.62 -0.10; H 1.59 1.06 -2.59; H 0.34 -2.31 -2.60; Si -1.68 -2.27 2.07; C -2.22 0.06 -2.75; H 0.40 3.48 0.46; C -3.03 -1.71 -0.73; C -0.70 -2.58 -2.40"}, "cell 3": {"from_its_crystal_eV": 2.2, "charge_correction_in_that_eV": 0.27, "film's_bonds_changed": {"broken": {"Si–H": 2}}, "neighbours_Å": "H 1.65, H 1.65, H 1.68, H 2.10, H 2.18, Si 2.30, Si 2.39", "cell's_moment_μB": 1.0, "guest's_Hirshfeld_moment_μB": 0.47, "highest_filled_level": {"over_the_film's_valence_edge_eV": 1.63, "share_on_the_guest": 0.25}, "lowest_empty_level": {"over_the_film's_valence_edge_eV": 2.6, "share_on_the_guest": 0.28}, "atoms_within_3.6_Å_of_the_guest_xyz": "H 1.60 -0.40 -0.02; H 0.17 0.48 -1.57; H -1.58 0.13 -0.54; H 0.60 -1.66 -1.15; H -0.27 -1.41 1.63; Si 1.00 2.06 -0.25; Si 0.31 1.32 1.97; Si -2.02 0.33 1.38; H -1.18 -2.04 -0.99; C -0.17 -2.46 -1.08; C 0.19 -2.37 2.01; H 1.22 -2.05 2.20; C 0.02 3.02 1.20; H 3.02 -0.16 1.29; H 2.30 -0.72 -2.25; H -0.61 1.56 -2.86; H -2.69 0.85 -1.93; C -1.22 1.07 3.02; Si 0.34 -3.47 0.46"}}}, "0": {"mean_from_its_crystal_eV": {"r²SCAN": 1.5, "r²SCAN+rVV10": 1.53, "PBEsol": 1.47}, "mean_from_the_free_atom_eV": {"r²SCAN": -6.59, "r²SCAN+rVV10": -7.03, "PBEsol": -8.0, "HSE06": -5.99, "DD-PBE0": -6.0}, "r²SCAN_lowest_sites": {"cell 1": {"from_its_crystal_eV": 1.89, "film's_bonds_changed": {"broken": {"Si–H": 2}}, "neighbours_Å": "H 1.60, H 1.69, H 2.05, Si 2.25, Si 2.33, C 2.37, Si 2.38", "cell's_moment_μB": 0, "lowest_empty_level": {"over_the_film's_valence_edge_eV": 2.1, "share_on_the_guest": 0.18}, "atoms_within_3.6_Å_of_the_guest_xyz": "H 1.47 -0.45 0.46; H -0.16 -0.09 1.68; H -0.15 -2.00 0.44; Si 0.82 -0.74 -1.95; Si 0.55 2.26 -0.03; C -2.18 0.82 -0.41; Si -0.93 1.29 -1.76; H -2.04 1.31 0.56; H 2.76 0.28 1.16; Si -2.95 -0.89 -0.28; C -0.50 -3.06 0.49; H -1.17 2.54 1.76; C -0.23 3.07 1.61; C -0.30 3.04 -1.68"}, "cell 2": {"from_its_crystal_eV": 0.95, "film's_bonds_changed": {"broken": {"Si–C": 2, "Si–Si": 1, "C–H": 1}, "made": {"Si–C": 2}}, "neighbours_Å": "H 1.61, H 1.66, C 2.19, Si 2.33, Si 2.38, C 2.44, Si 2.60", "cell's_moment_μB": 0, "lowest_empty_level": {"over_the_film's_valence_edge_eV": 2.3, "share_on_the_guest": 0.22}, "atoms_within_3.6_Å_of_the_guest_xyz": "H 0.70 -1.06 -1.00; H 0.22 0.91 -1.36; C -0.07 -1.41 1.68; Si -2.20 0.36 0.66; Si -0.47 2.31 -0.14; Si -1.30 -1.23 -1.57; C -1.04 1.54 1.57; Si 0.04 0.20 2.59; H 2.53 -0.57 -0.18; H 2.36 1.07 0.40; C 3.01 0.41 -0.21; H 1.70 0.72 -2.66; H 0.52 3.32 0.24; C -2.09 -0.11 -2.86; Si -1.57 -2.52 1.95; C -2.91 -1.88 -0.82"}, "cell 3": {"from_its_crystal_eV": 1.65, "film's_bonds_changed": {"broken": {"Si–H": 2}}, "neighbours_Å": "H 1.60, H 1.65, H 1.69, H 2.02, H 2.16, Si 2.39", "cell's_moment_μB": 0, "lowest_empty_level": {"over_the_film's_valence_edge_eV": 2.31, "share_on_the_guest": 0.22}, "atoms_within_3.6_Å_of_the_guest_xyz": "H -0.32 0.95 -1.24; H 1.62 -0.28 -0.10; H -1.66 -0.09 -0.30; H -0.52 -1.27 1.48; H 0.62 -1.50 -1.43; Si 0.30 1.47 1.86; Si 1.04 2.12 -0.38; Si -2.10 0.47 1.33; H -1.15 -1.90 -1.27; C -0.14 -2.30 -1.32; C 0.15 -2.14 1.76; H 1.15 -1.74 1.95; H 3.03 -0.07 1.17; C 0.02 3.12 1.03; Si 0.34 -3.32 0.25; C -1.23 1.18 2.89; H 2.25 -0.57 -2.50; H -2.61 0.97 -1.99; H -0.58 1.66 -3.06; H -2.60 -2.02 1.44"}}}, "+1": {"mean_from_its_crystal_eV": {"r²SCAN": 3.22, "r²SCAN+rVV10": 3.24, "PBEsol": 3.13}, "mean_from_the_free_atom_eV": {"r²SCAN": -4.87, "r²SCAN+rVV10": -5.32, "PBEsol": -6.34, "HSE06": -4.33, "DD-PBE0": -4.34}, "r²SCAN_lowest_sites": {"cell 1": {"from_its_crystal_eV": 3.35, "charge_correction_in_that_eV": 0.22, "film's_bonds_changed": {"broken": {"Si–H": 2}}, "neighbours_Å": "H 1.63, H 1.65, H 2.05, Si 2.26, C 2.32, Si 2.39, Si 2.39", "cell's_moment_μB": 1.0, "guest's_Hirshfeld_moment_μB": 0.57, "highest_filled_level": {"over_the_film's_valence_edge_eV": -0.43, "share_on_the_guest": 0.29}, "lowest_empty_level": {"over_the_film's_valence_edge_eV": 0.65, "share_on_the_guest": 0.4}, "atoms_within_3.6_Å_of_the_guest_xyz": "H 1.49 -0.67 0.10; H 0.71 0.40 1.43; H -0.12 -1.96 0.57; Si 0.89 -0.77 -1.92; C -2.14 0.84 -0.31; Si 0.55 2.32 0.04; Si -0.95 1.40 -1.69; H -2.02 1.33 0.66; H 2.78 0.10 1.11; Si -2.94 -0.87 -0.19; C -0.46 -3.03 0.59; H -1.14 2.56 1.88; C -0.27 3.09 -1.59; C -0.21 3.10 1.69"}, "cell 2": {"from_its_crystal_eV": 3.34, "charge_correction_in_that_eV": 0.24, "film's_bonds_changed": {"broken": {"Si–C": 2, "Si–Si": 1, "Si–H": 1}, "made": {"Si–C": 2}}, "neighbours_Å": "H 1.62, H 1.97, Si 2.34, Si 2.35, Si 2.41, C 2.41, Si 2.58", "cell's_moment_μB": 1.0, "guest's_Hirshfeld_moment_μB": 0.64, "lowest_empty_level": {"over_the_film's_valence_edge_eV": 0.34, "share_on_the_guest": 0.44}, "atoms_within_3.6_Å_of_the_guest_xyz": "H 0.14 0.84 -1.37; H 0.31 -1.82 0.68; C -0.06 -1.58 1.72; Si -2.22 0.28 0.69; Si -0.52 2.30 -0.09; Si -1.33 -1.29 -1.54; C -1.05 1.48 1.59; H 2.28 0.92 0.45; Si 0.07 0.16 2.58; H 2.52 -0.70 -0.20; C 2.96 0.30 -0.18; H 1.64 0.63 -2.59; H 0.48 3.30 0.28; C -2.12 -0.19 -2.82; Si 2.80 1.20 -1.88; C -2.92 -1.95 -0.76"}, "cell 3": {"from_its_crystal_eV": 2.97, "charge_correction_in_that_eV": 0.16, "film's_bonds_changed": {"broken": {"Si–H": 2}}, "neighbours_Å": "H 1.60, H 1.65, H 1.69, H 2.01, H 2.18, Si 2.38", "cell's_moment_μB": 1.0, "atoms_within_3.6_Å_of_the_guest_xyz": "H -0.34 0.97 -1.23; H 1.62 -0.27 -0.10; H -1.66 -0.10 -0.30; H -0.52 -1.28 1.47; H 0.64 -1.50 -1.44; Si 0.31 1.46 1.85; Si 1.05 2.12 -0.38; Si -2.09 0.46 1.33; H -1.14 -1.90 -1.28; C -0.13 -2.30 -1.33; C 0.16 -2.14 1.75; H 1.16 -1.74 1.93; H 3.04 -0.07 1.17; C 0.03 3.11 1.03; Si 0.36 -3.32 0.23; C -1.22 1.19 2.90; H -2.62 0.96 -1.99; H 2.27 -0.58 -2.51; H -0.57 1.68 -3.06; H -2.60 -2.02 1.44"}}}, "+2": {"mean_from_its_crystal_eV": {"r²SCAN": 4.87, "r²SCAN+rVV10": 4.88, "PBEsol": 4.38}, "mean_from_the_free_atom_eV": {"r²SCAN": -3.22, "r²SCAN+rVV10": -3.68, "PBEsol": -5.08, "HSE06": -2.9, "DD-PBE0": -2.89}, "r²SCAN_lowest_sites": {"cell 1": {"from_its_crystal_eV": 4.77, "charge_correction_in_that_eV": 1.01, "film's_bonds_changed": {"broken": {"Si–H": 2}}, "neighbours_Å": "H 1.61, H 1.63, Si 2.18, H 2.22, C 2.36, Si 2.37, Si 2.58, Si 2.60", "cell's_moment_μB": 0, "lowest_empty_level": {"over_the_film's_valence_edge_eV": 0.62, "share_on_the_guest": 0.2}, "atoms_within_3.6_Å_of_the_guest_xyz": "H -0.71 0.08 1.44; H -0.24 -1.55 0.46; Si -0.54 -1.41 -1.57; H 1.49 -0.89 1.38; C 0.80 2.19 -0.33; Si -0.96 2.10 0.50; C 2.12 0.01 1.33; Si -2.18 0.74 -1.16; Si 2.33 1.12 -0.17; H 1.91 0.61 2.22; Si 1.28 -0.26 -2.74; H -1.54 -2.56 0.94; Si -0.01 2.57 -2.09; C -1.69 2.59 -1.18; C 2.80 0.23 -1.77; H -3.15 0.61 1.09; H 0.84 -3.24 -0.76; C -3.48 0.32 0.08"}, "cell 2": {"from_its_crystal_eV": 4.7, "charge_correction_in_that_eV": 1.01, "film's_bonds_changed": {"broken": {"Si–C": 1, "Si–H": 1}, "made": {"Si–H": 1}}, "neighbours_Å": "H 1.58, H 1.66, H 1.76, C 2.16, Si 2.31, H 2.32", "cell's_moment_μB": 0, "lowest_empty_level": {"over_the_film's_valence_edge_eV": 0.13, "share_on_the_guest": 0.35}, "atoms_within_3.6_Å_of_the_guest_xyz": "H -0.32 1.04 1.15; H -1.04 1.22 -0.41; H -1.01 -0.65 1.29; C 0.97 0.32 -1.90; Si 1.87 1.05 0.86; H 0.79 -1.99 -0.89; C 0.90 -2.29 0.16; Si -0.16 1.76 -1.89; Si -0.67 -2.32 1.27; H -1.30 -2.19 -1.72; H -0.36 0.06 3.07; H 1.41 1.56 2.40; Si 0.36 -0.96 -3.12; Si 2.80 -1.84 0.54; C 2.98 -0.25 1.62; H -3.04 1.26 0.91; H 0.46 -1.49 3.06; C -1.29 -1.79 -2.74; H -2.94 -1.91 0.33"}, "cell 3": {"from_its_crystal_eV": 5.14, "charge_correction_in_that_eV": 0.98, "film's_bonds_changed": {"broken": {"Si–H": 3}, "made": {"H–H": 1}}, "neighbours_Å": "H 1.61, H 1.70, H 1.70, H 1.71, H 2.03, H 2.13, Si 2.38", "cell's_moment_μB": 0, "lowest_empty_level": {"over_the_film's_valence_edge_eV": 0.74, "share_on_the_guest": 0.23}, "atoms_within_3.6_Å_of_the_guest_xyz": "H -0.12 0.81 -1.39; H 1.62 -0.01 -0.50; H -1.68 0.20 -0.16; H 1.59 -0.59 0.22; H -0.70 -1.11 1.55; H 0.25 -1.40 -1.58; Si 0.07 1.56 1.80; Si 0.73 2.28 -0.44; C -0.49 -2.20 -1.38; C -0.13 -2.07 1.72; H -1.50 -1.80 -1.35; H 0.90 -1.82 2.00; Si -2.47 0.56 1.32; Si 0.01 -3.23 0.17; C -0.28 3.18 0.95; H 1.96 -0.45 -2.66; C -1.49 1.24 2.77; H 2.32 -2.52 -0.34"}}}}, "charges_with_no_value": {"+3": "In r²SCAN a hole lies in the film, or in a new bond between its anions, in most or all of the cells."}, "doubts": ["Some of these results are doubtful; see the notes after them."], "notes_on_the_results": {"doubts": ["At charge +1 in cell 2, the film ends 0.38 eV lower in r²SCAN once the guest is taken out again, and that gain isn't counted.", "At charge +1 in cell 3, in r²SCAN, r²SCAN+rVV10, PBEsol, HSE06 and DD-PBE0, a hole lies in the film, or in a new bond between its anions."]}, "run_times": ["the guest's starting places, by geometry alone, 3 runs: 17 to 20 s each on 4 vCPUs (AMD EPYC 9755).", "relaxations with a learned potential, and not DFT, 30 runs (145 atoms): 6 to 48 s each on one shared H100.", "relaxations at each charge, in r²SCAN at the searches' cutoff, in our DFT code, 3 runs (145 atoms): 196 to 237 s each on one H100.", "single points in r²SCAN, then r²SCAN+rVV10, then PBEsol, with the search for lower states, in our DFT code, 15 runs (144 to 145 atoms): 31 to 331 s each on 8 vCPUs (AMD EPYC, AMD EPYC 9755).", "single points in HSE06, then DD-PBE0, with the search for lower states, in our DFT code, 3 runs (144 atoms): 13 to 19 s each on one H200.", "single points in HSE06, then DD-PBE0, with the search for lower states, in our DFT code, 12 runs (145 atoms): 21 to 38 s each on one H100.", "relaxations of the film with the guest taken out, in r²SCAN at the searches' cutoff, in our DFT code, 3 runs (144 atoms): 194 to 528 s each on 4 vCPUs (AMD EPYC 9755).", "single points in r²SCAN, with the search for lower states, in our DFT code, 2 runs (144 atoms): 34 to 118 s each on 8 vCPUs (AMD EPYC 9755).", "the free atom in r²SCAN, in our DFT code (1 atoms): 30 s on 8 vCPUs (AMD EPYC).", "the free atom in r²SCAN+rVV10, in our DFT code (1 atoms): 38 s on 8 vCPUs (AMD EPYC).", "the free atom in PBEsol, in our DFT code (1 atoms): 22 s on 8 vCPUs (AMD EPYC).", "the free atom in HSE06, in our DFT code (1 atoms): 49 s on 8 vCPUs (AMD EPYC).", "the free atom in DD-PBE0, in our DFT code (1 atoms): 73 s on 8 vCPUs (AMD EPYC 9755).", "the guest's own crystal, relaxed in r²SCAN, in our DFT code (2 atoms): 19 s on 8 vCPUs (AMD EPYC).", "the guest's own crystal, relaxed in r²SCAN+rVV10, in our DFT code (2 atoms): 22 s on 8 vCPUs (AMD EPYC).", "the guest's own crystal, relaxed in PBEsol, in our DFT code (2 atoms): 13 s on 8 vCPUs (AMD EPYC)."]}